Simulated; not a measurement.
{"material": "amorphous La₃₃Ta₂₉Ti₂₀Ge₁₈ oxide", "nominal_atomic_percent": {"Ge": 6.04, "La": 11.07, "O": 66.44, "Ta": 9.73, "Ti": 6.71}, "how_its_cells_were_made": "The learned potential PET-MAD-S 1.6 cooled 6 melts of about 99 atoms (starting temperature 3900 to 4300 K) at 85 to 96 K/ps, with its pressure corrected to DFT's, to 45% of their starting temperature, and then to 300 K in a few ps. VASP, in r²SCAN+rVV10 without spin, then relaxed each glass's atoms and volume at 0 K. Springs kept the hot anions from pairing. So fast a quench leaves more disorder than a real glass has, and the composition may really crystallise or unmix.", "cell": "Number 5 of 6. One cell's values scatter about the glass's.", "atoms_in_the_cell": {"Ge": 6, "La": 10, "O": 64, "Ta": 10, "Ti": 6}, "structure": {"method": "A learned potential's quench, last relaxed in r²SCAN+rVV10 by our DFT code.", "cubic_cell_side_angstrom": 10.955, "positions_angstrom": {"Ge": [[2.51, 5.3, 2.38], [4.39, 5.45, 4.74], [8.75, 1.22, 5.78], [10.11, 3.09, 1.69], [0.19, 10.95, 4.02], [0.32, 0.5, 1.04]], "La": [[6.36, 0.24, 8.23], [7.22, 8.18, 1.98], [2.79, 9.93, 6.56], [4.65, 6.53, 9.8], [5.37, 0.57, 3.81], [9.26, 7.8, 5.57], [7.88, 3.99, 3.56], [1.4, 3.98, 10.19], [7.57, 3.7, 9.56], [10.26, 10.36, 8.77]], "O": [[2.19, 7.17, 5.17], [9.68, 10.85, 4.99], [7.33, 1.35, 10.18], [8.74, 0.85, 7.49], [5.31, 7.7, 0.8], [7.2, 1.4, 5.02], [9.35, 7.44, 0.82], [10.73, 10.47, 2.38], [1.84, 9.86, 8.99], [5.09, 6.66, 5.81], [7.75, 6.74, 9.91], [3.99, 2.54, 2.88], [1.24, 6.48, 2.26], [4.24, 10.34, 10.92], [5.8, 2.45, 8.3], [5.62, 8.34, 8.45], [8.87, 3.19, 0.45], [9.82, 0.48, 0.03], [1.22, 9.65, 4.58], [0.77, 6.43, 8.89], [1.75, 3.96, 3.13], [7.8, 3.78, 7.2], [2.86, 7.55, 7.99], [7.52, 9.34, 6.86], [10.91, 3.3, 8.07], [1.29, 1.49, 9.36], [0.87, 0.39, 6.88], [5.03, 9.81, 5.71], [6.36, 2.02, 1.7], [1.05, 1.46, 3.72], [3.67, 2.21, 10.41], [10.63, 5.41, 0.16], [1.24, 3.03, 5.79], [9.1, 1.89, 2.55], [5.63, 4.99, 8.08], [5.95, 4.49, 4.92], [8.39, 6.25, 2.87], [9.36, 5.22, 8.56], [7.64, 10.48, 1.7], [3.06, 2.65, 7.78], [5.94, 4.6, 2.22], [7.91, 9.76, 9.54], [3.37, 4.2, 5.31], [3.19, 4.84, 9.17], [5.47, 4.05, 10.54], [3.86, 6.1, 3.22], [10.14, 4.48, 2.7], [9.41, 7.92, 8.22], [0.6, 2.31, 1.09], [3.26, 4.61, 0.96], [5.17, 9.64, 2.53], [0.53, 8.42, 6.87], [8.52, 5.36, 5.51], [2.66, 8.71, 2.5], [2.86, 7.78, 10.85], [7.3, 6.96, 6.96], [10.95, 8.41, 10.19], [3.94, 0.15, 8.31], [7.14, 8.29, 4.44], [3.4, 1.12, 5.1], [1.82, 10.84, 0.53], [10.93, 5.71, 6.3], [10.52, 7.7, 3.54], [9.55, 2.8, 5.58]], "Ta": [[1.32, 2.1, 7.43], [2.48, 2.64, 4.36], [9.9, 6.75, 9.93], [6.68, 5.23, 6.56], [8.02, 1.11, 0.93], [9.7, 4.32, 6.85], [4.96, 3.38, 1.37], [1.42, 6.86, 6.92], [7.49, 8.19, 8.66], [2.99, 0.42, 9.93]], "Ti": [[4.07, 8.98, 1.26], [1.73, 8.12, 9.56], [6.14, 8.43, 5.91], [1.49, 7.99, 3.59], [10.06, 6.39, 2.15], [4.38, 3.34, 8.91]]}}, "density": {"method": "The volume that VASP's r²SCAN+rVV10 gave after the learned potential's quench.", "known_error": "It was 4% from the measured density (root mean square) in 45 oxide glasses and dense films.", "g_per_cm3": 6.25}, "thermal_conductivity": {"method": "Calculated by the harmonic theory of Allen and Feldman, in r²SCAN+rVV10 without spin, by our plane-wave PAW DFT code. That relaxed the cell's atoms again at its volume, to 0.003 eV/Å, and found its force constants by perturbation theory, at 500 eV and Γ. They were interpolated to 4×4×4 wavevectors, with the long-ranged forces of the Born charges. A mode's diffusivity sums its couplings to the others by the heat flux, and we gave that sum's delta function a Gaussian's standard deviation of 1.1 meV, which is four spacings of the lower half of the modes. The modes have Bose–Einstein statistics, and the structure is frozen at every temperature. Anharmonicity, the long free paths of sound waves, any electrons' heat and a film's interfaces are left out.", "known_error": "It usually reads low, and it failed its check on films. For about 55 bulk oxide glasses at room temperature, it gave a median 0.8 of the measured value, and 0.65 to 1.1 for eight in ten. About a quarter of those were measured as diffusivities, which we multiplied by our own heat capacities. For 19 oxide and nitride films the median was 0.8 too, but that range was 0.5 to 1.6, and it predicted the changes between one laboratory's films no better than assuming none. In–Zn and In–Ga–Zn oxides read 0.45 to 0.75, and no oxide of Hf or Zr could be checked. Other temperatures are nearly unchecked, and the cold values can be much lower still, as Si₃N₄'s was at 100 K.", "at_300_k_w_per_m_k": 0.705, "along_x_y_and_z_at_300_k_w_per_m_k": [0.721, 0.7, 0.692], "by_temperature_w_per_m_k": {"100 K": 0.372, "150 K": 0.498, "200 K": 0.59, "250 K": 0.656, "300 K": 0.705, "400 K": 0.766, "500 K": 0.801, "600 K": 0.823}}, "dielectric_response": {"method": "Perturbation theory in r²SCAN+rVV10 by our DFT code, on a shifted 2×2×2 mesh, with the ions' part from the harmonic modes at Γ. One soft mode can dominate that part in a cell.", "known_error": "These weren't themselves checked against measurements. In 356 oxide cells both constants were a median 2% above those of a method in VASP, whose static constant erred by about 25% against measured oxides. That one was 1.6 to 1.8 times too high for five of nine films with much La or Zr, and only 0.4 to 0.6 of the four highest measured constants, those of Nb₂O₅, SrTa₂O₆, LaLuO₃ and a bismuth borate.", "electronic_dielectric_constant": 4.2, "static_dielectric_constant": 20.9, "mean_born_charges_e": {"Ge": 3.61, "La": 4.34, "O": -2.35, "Ta": 5.75, "Ti": 4.64}}, "run_times": ["r²SCAN+rVV10 relaxation, perturbation theory with a field and Allen–Feldman sums in our DFT code (96 atoms): 589 s on 16 vCPUs (AMD EPYC)."]}